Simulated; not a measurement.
{"step": "CH3CHCH3* → CH3CCH3* + H*", "face": "NiAl(100)", "about": "Part of a network of reactions for the thermal atomic layer deposition of NiAl on itself. The slab was cut from the crystal at rev-vdW-DF2's lattice (a = 2.881 Å), and is 8.6 Å thick, with its lowest 57% of atoms held and Al outermost. In rev-vdW-DF2 its surface energy is 26% above that of the lowest face that was tried, (110), at chemical potentials midway between those of the film's equilibria with its two neighbouring solids. In rev-vdW-DF2's tests of this slab with Cl, CO and an adatom, a finer k-mesh than the energies' moved an energy of adsorption by up to 0.02 eV (1.4%), a wider cell (where the site was the same) by 0.007 eV (0.4%), and more held layers by 0.03 eV (1.9%), where the percentages are of those energies' mean size.", "method": "Plane-wave PAW DFT in our DFT code. rev-vdW-DF2 made the structures and vibrations, from starts that learned potentials proposed, and r²SCAN+rVV10, optB88-vdW and RPBE are single points on those structures. optB88-vdW is close kin to rev-vdW-DF2, so their agreement shows little, and RPBE has no dispersion, so it binds large fragments too weakly. A star marks what is adsorbed. Each fragment is alone in its cell on a clean face, where a film that grows is crowded and rough. Energies are electronic, with no zero-point energy unless they say so. The slab is Al48Ni36, with its lowest 48 atoms held, in a cell of 1.00 nm² by 25 Å, with a dipole correction. Its k-mesh is 2×2 shifted for structures and 3×3 shifted for energies, which are extrapolated from a Gaussian smearing of 0.2 eV. Each energy had a search for lower electronic states. rev-vdW-DF2's also tested for a magnet, and the other methods have spin only where it found one. Wavenumbers are with the slab held still, so by the reduced mass the stretch of a bond to one of its atoms is too low, by up to about half where that atom is much the lighter. Reactants and products are each at their lowest found, and apart, from runs that aren't among those timed here. Atoms count as bonded within 1.22 times the sum of their covalent radii plus 0.1 Å, and hollows of different stacking aren't told apart.", "search": "The learned potential PET-MAD began 18 scans and 40 guesses with the bonds half made, and refined the lowest, which it also tried at 24 other places. Another learned potential climbed from 32 copies of the lowest tops. DFT tried 2 of the lowest paths, and a lower one may exist. Moves between sites and conformers are taken to be faster than the step. One calculator jumped between all these structures, which is the likely cause of any warning on its trajectory's energy.", "known_errors": ["Against 15 barriers of small molecules on Ru, Rh, Ir and NiAl, derived from measurements (three are those of functionals that match molecular beams, one of them RPBE), the mean absolute error was 0.41 eV (46% of the mean size) in rev-vdW-DF2, 0.50 (55%) in r²SCAN+rVV10, 0.35 (39%) in optB88-vdW and 0.16 (18%) in RPBE. On average rev-vdW-DF2 put the 7 from the gas 0.56 eV (77%) too low, the 5 splittings on the surface 0.29 eV (31%) too low and the 3 recombinations 0.28 eV (22%) too high. In rev-vdW-DF2, 29 differences between them of over 0.2 eV (0.87 on average) were 58% off, and 86% had the right sign. So rev-vdW-DF2 missed our pass mark (0.2 eV and 25%, with differences under 50% off and 85% right in sign). RPBE met it. Trends between faces are barely tested. No measured case had a halogen, a precursor or a large ligand, or was on Mo or a silicide.", "A random 162 steps were searched again on PET-MAD alone, about three times as hard and from another seed. In rev-vdW-DF2 its top was over 0.1 eV lower (about 14% of a typical barrier) in 24, and that much higher in 11. Only 10 of the lower ones were converged saddles that lead to the products, and those were at most 0.5 eV lower.", "As a test of the program alone, VASP made r²SCAN+rVV10 single points on the same structures for 1099 steps of smaller fragments without spin. Its barriers differed from our DFT code's by a mean 0.004 eV (0.6% of their mean size), and by at most 0.03."], "outcome": "The top is a saddle that was converged on DFT's forces, with a negative curvature along its mode. DFT relaxations from its two sides gave the structures before and after it. Those could stop at 0.05 eV/Å, so either may be a shelf and no true minimum.", "top_above_the_reactants_eV": {"rev-vdW-DF2": 1.21, "r²SCAN+rVV10": 1.29, "optB88-vdW": 1.2, "RPBE": 1.34, "range": "0.14 eV, 11% of their mean size (0.09 eV without RPBE)"}, "reaction_energy_eV": {"rev-vdW-DF2": 0.01, "r²SCAN+rVV10": 0.04, "optB88-vdW": -0.04, "RPBE": 0.13, "range": "0.17 eV, of values near zero (0.08 eV without RPBE)", "signs": "differ"}, "rates": {"about": "By transition-state theory, at kT/h over the highest in free energy of the top and the two sides, with no tunnelling, diffusion or count of equivalent paths. Where two fragments meet, a constant is per site, and is to be multiplied by both coverages. The adsorbate's atoms vibrate harmonically on a rigid slab, with imaginary modes and those under 50 cm⁻¹ raised to that, which understates the entropy of what is loosely bound.", "°C": [200, 300, 400], "forward": {"rev-vdW-DF2_zero_point_change_to_the_top_eV": -0.2, "rev-vdW-DF2_prefactor_over_the_top_at_300_°C_per_s": "8.7e+12", "log10_rate_constant_per_s": {"rev-vdW-DF2": [2.1, 4.0, 5.4], "r²SCAN+rVV10": [1.2, 3.3, 4.8], "optB88-vdW": [2.2, 4.1, 5.5], "RPBE": [0.7, 2.9, 4.5], "range": [1.5, 1.2, 1.0], "range_without_RPBE": [1.0, 0.8, 0.7]}}, "backward": {"rev-vdW-DF2_zero_point_change_to_the_top_eV": -0.06, "rev-vdW-DF2_prefactor_over_the_top_at_300_°C_per_s": "3.2e+13", "log10_rate_constant_per_s": {"rev-vdW-DF2": [1.2, 3.4, 5.0], "r²SCAN+rVV10": [0.7, 3.0, 4.6], "optB88-vdW": [0.8, 3.1, 4.7], "RPBE": [1.1, 3.4, 4.9], "range": [0.5, 0.4, 0.4], "range_without_RPBE": [0.5, 0.4, 0.4]}}}, "in_rev-vdW-DF2": {"apart": {"CH3CHCH3*": "C to 1 Al", "CH3CCH3*": "C to 2 Al", "H*": "H to 1 Al"}, "along_the_path": {"before": {"eV_against_the_top_on_the_structures_mesh": -1.25, "parting_C5–H6_Å": 1.11, "bonded": "C to 1 Al"}, "top": {"eV_against_the_top_on_the_structures_mesh": 0.0, "parting_C5–H6_Å": 2.07, "bonded": "C to 1 Al; H to 1 Al"}, "after": {"eV_against_the_top_on_the_structures_mesh": -1.1, "parting_C5–H6_Å": 4.33, "bonded": "C to 2 Al; H to 1 Al"}}, "at_the_top": {"bonds_to_the_slab_Å": {"C5–Al(s)": [2.0], "H6–Al(s)": [1.65]}, "own_bonds_Å": {"C1–C5": 1.49, "C5–C7": 1.49}, "bader_charge_e": -1.23, "bader_charges_e": {"C1": 0.01, "C5": -0.62, "C7": 0.01}, "work_function_eV": {"clean": 4.22, "with_it": 3.86}, "largest_move_of_a_slab_atom_Å": 0.15, "wavenumbers_cm-1": "550i 76 90 108 171 182 245 255 345 495 506 852 864 961 968 1139 1141 1313 1325 1377 1396 1400 1419 1622 2836 2840 2896 2898 2945 2948", "structure_Å": "C1 0.00 0.00 2.88; H2 0.92 -0.23 2.30; H3 -0.39 -0.97 3.24; H4 0.29 0.59 3.76; C5 -1.05 0.67 2.06; H6 0.08 2.37 1.77; C7 -2.08 1.38 2.88; H8 -1.65 1.87 3.77; H9 -2.64 2.14 2.30; H10 -2.83 0.65 3.23; Al(s) -1.35 0.22 0.14; Al(s) 0.22 2.58 0.14"}}, "run_times": ["a search for a fragment's poses with the learned potential PET-MAD (94 atoms): 375 s on 16 vCPUs (AMD EPYC).", "a search for a step's saddles with the learned potential PET-MAD (94 atoms): 1,485 s on 16 vCPUs (AMD EPYC).", "rev-vdW-DF2 search for a saddle and its ends in our DFT code, with the learned potential PET-MAD choosing the steps (94 atoms): 629 s on 16 vCPUs (Intel Xeon).", "rev-vdW-DF2 relaxation of a slab in our DFT code (84 atoms): 53 s on 16 vCPUs (Intel Xeon).", "rev-vdW-DF2 single point on a slab in our DFT code, with a search for lower electronic states, 3 runs (84 to 94 atoms): 25 to 516 s each on 16 vCPUs (AMD EPYC, Intel Xeon).", "r²SCAN+rVV10 single point on a slab in our DFT code, with a search for lower electronic states, 2 runs (84 to 94 atoms): 164 to 214 s each on 16 vCPUs (AMD EPYC, Intel Xeon).", "optB88-vdW single point on a slab in our DFT code, with a search for lower electronic states, 2 runs (84 to 94 atoms): 37 to 46 s each on 16 vCPUs (AMD EPYC).", "RPBE single point on a slab in our DFT code, with a search for lower electronic states, 2 runs (84 to 94 atoms): 46 to 58 s each on 16 vCPUs (Intel Xeon).", "searches for saddles and their ends with a learned potential, and not DFT (94 atoms): 18 s on one shared H100.", "rev-vdW-DF2 force constants of an adsorbate by finite differences in our DFT code, 2 runs (94 atoms): 401 to 467 s each on 16 vCPUs (AMD EPYC)."]}